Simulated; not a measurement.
{"property": "core-level binding energies and their shifts (XPS)", "surface": "bare Ir(111)", "species": "CH3 (methyl radical), adsorbed whole. Its C is bonded to 1 Ir of the surface.", "structure_from": "r²SCAN+rVV10 in our DFT code relaxed it, after a search with a learned potential. It's the lowest structure found in which the adsorbate stays whole, and its reactions, which may lead lower, weren't searched for. In that functional it lies at -2.07 eV from the clean slab and the free adsorbate.", "series": ["Core levels after adsorption of CHx on bare Ir(111), changing the number of H", "Core levels after adsorption of the radicals CH3, NH2, OH and F on bare Ir(111), changing the element", "Core levels after adsorption of CH3 on the close-packed faces of bare metals, changing the metal"], "slab": "The slab was cut from the bulk crystal, with 4 atomic layers. The lowest 2 are held at the bulk's places. Here its cell has 64 Ir, C and 3 H in all, on 1.02 nm², which makes 0.98 of the added species per nm².", "definition": "A binding energy is the energy that takes one electron out of that atom's core shell, with the other electrons relaxed and the nuclei held, as in the main line of an X-ray photoelectron spectrum (XPS). It counts from the Fermi level. For a shift from a gas, the clean face's work function is added. A shift is this line less the other, so that a positive one is a higher binding energy. Its initial-state part is the change in the depth of the shell's Kohn–Sham level without a hole, and its final-state part is the rest, which is negative where the hole is better screened. Satellites, multiplets and vibrations are left out.", "method": "Plane-wave PAW DFT in VASP 6.6.1, in r²SCAN, RPBE and PBEsol, all on that one structure, with a cutoff of 450 eV, real-space projectors, Gaussian smearing of 0.15 eV, a shifted 3×3 mesh, and the Coulomb kernel cut off across the vacuum. The PAW files are Ir, C and H. Each energy is the difference of two self-consistent total energies, with and without the hole (ΔSCF). The hole is spherical and has no spin, and the rest of the core is frozen. The runs have no spin. The electron goes to the Fermi level. Our own classical correction, for a charge and its mirror image with the calculated dipole, takes out the repulsion of the hole's periodic images. Charges are Bader's, from critic2, and count the hole's own. They're only a rough guide to a shift, since a hole makes its atom's basin swell, and the border between two atoms of one element moves easily. So a species' gain of Bader electrons overstates what the hole draws from the slab, most of all where its atom is bonded to the surface. A bond here is a distance within about 0.4 Å of the sum of two covalent radii.", "scale": "The calculation gives only differences, so each functional is made to match one measured line of each element, which no shift depends on: C 1s at 290.84 eV in CH4 gas (as given by Wang and Chong, 2025); Ir 4f7/2 at 60.8 eV from the Fermi level in iridium (as given by the X-Ray Data Booklet).", "known_errors": "Our lab check was on faces of metals, clean and with atoms or small molecules. r²SCAN missed 19 measured shifts of the substrate's own top atoms by 0.07 eV on average, or 20% of their mean size (RPBE by 0.06 eV and PBEsol by 0.06 eV), and by 0.1 at most, and had the right sign in 15 of the 15 of 0.2 eV or more. It missed 34 binding energies by 0.20 eV on average, or 0.05% (RPBE by 0.26 eV and PBEsol by 0.27 eV), and by 0.7 at most. In a change of those from one species or surface to another it missed by 0.29 eV, or 23% of the changes' mean size. That met our own marks. On the molecules by which we chose the PAW files, r²SCAN's shifts differed on average from those of all-electron PySCF, whose whole core relaxes, by 0.05 eV for C (1%; 10 molecules; 0.03 eV in the final-state part alone). No all-electron calculation has tested the frozen core of Ir. In tests on Al, Cu or Ru, a line moved by 0.02 eV on average and 0.07 at most with the holes twice as far apart, at the same coverage (6 holes, in PBEsol); by 0.01 eV on average and 0.02 at most with a finer k-mesh (6 holes, in PBEsol); by 0.04 eV on average and 0.14 at most with a cutoff of 600 eV and exact projectors (6 holes, in r²SCAN). At the top of a tall species the holes' distance moved one by 0.11 eV. No thicker slab of a metal was tested. No shift of a surface species from a free molecule was checked against measurements, and such a one also has the error of the face's vacuum level. The lines are for this coverage, and include the field of the species in the other cells. In three PBEsol tests outside metals, a quarter of the coverage moved a line by 0.14 to 0.37 eV, or 14 to 27% of the species' change to the vacuum level. A line also depends on its structure: bonds 0.02 Å shorter moved one molecule's Hf 4f by 0.22 eV.", "substrate": {"about": "Its own lines are of a hole in a supercell of 64 atoms of the bulk crystal, at the slab's calculated lattice. The scales' crystals have lattices of their own, so even a pure metal's line can differ a little from the one that sets its scale.", "binding_energy_eV": {"Ir 4f7/2": {"r²SCAN": 60.81, "RPBE": 60.81, "PBEsol": 60.81}}, "clean_face's_work_function_eV": {"r²SCAN": 5.56, "RPBE": 5.35, "PBEsol": 5.64}, "work_function_with_the_species_in_r²SCAN_eV": 5.37}, "lines": [{"line": "C 1s", "atom": "C1", "which_is": "C in CH3, bonded to 3 H, and to Ir of the surface", "atoms_like_it_with_itself": 1, "bond_lengths_ang": {"H": [1.09, 1.09, 1.09], "surface Ir": [2.11]}, "height_over_the_clean_face's_outermost_heavy_atom_ang": 2.2, "binding_energy_eV": {"r²SCAN": 282.53, "RPBE": 282.65, "PBEsol": 282.65}, "shifts": [{"from": "free CH4's C bonded to 4 H", "eV": {"r²SCAN": -2.75, "RPBE": -2.83, "PBEsol": -2.55}, "initial-state_part_in_r²SCAN_eV": 1.17, "final-state_part_in_r²SCAN_eV": -3.92}], "in_r²SCAN": {"bader_charge_without_and_with_the_hole_e": [-0.19, -1.1], "species'_gain_of_bader_electrons_with_the_hole": 0.67, "correction_for_the_hole's_images_already_included_eV": -0.03}}, {"line": "Ir 4f7/2", "atom": "Ir2", "which_is": "surface Ir bonded to 9 Ir, and to C of the species", "atoms_like_it_with_itself": 1, "bond_lengths_ang": {"Ir": "2.73 to 2.75", "species C": [2.11]}, "height_over_the_clean_face's_outermost_heavy_atom_ang": 0.1, "binding_energy_eV": {"r²SCAN": 60.49, "RPBE": 60.5, "PBEsol": 60.49}, "shifts": [{"from": "the substrate's own line", "eV": {"r²SCAN": -0.32, "RPBE": -0.31, "PBEsol": -0.31}, "initial-state_part_in_r²SCAN_eV": -0.41, "final-state_part_in_r²SCAN_eV": 0.09}], "in_r²SCAN": {"bader_charge_without_and_with_the_hole_e": [0.07, -0.11], "correction_for_the_hole's_images_already_included_eV": 0.0}}], "agreement_of_the_functionals": {"shifts_whose_sign_they_agree_on": 2, "shifts_whose_sign_they_disagree_on": 0, "their_mean_span": "0.15 eV, or 10% of the shifts' mean size"}, "clean_face's_top_atoms'_binding_energies_in_r²SCAN_eV": ["Ir bonded to 9 Ir, 0.0 Å deep: 60.34", "Ir bonded to 12 Ir, 2.2 Å deep: 60.96"], "structure": {"about": "In Å, with z along the outward normal. The atoms with lines are numbered, and the rest of the species and the slab's nearest atoms follow.", "cell_ang": [[10.844, 0.0, 0.0], [-5.422, 9.391, 0.0], [0.0, 0.0, 20.0]], "atoms": ["C1 0.00 0.00 0.00", "Ir2 0.02 -0.02 -2.11", "H -0.88 0.54 0.35", "H -0.03 -1.03 0.37", "H 0.90 0.49 0.37", "Ir -1.34 2.35 -2.23", "Ir 1.39 -2.37 -2.23", "Ir 2.75 -0.02 -2.23", "Ir 1.38 2.35 -2.23", "Ir -2.71 -0.02 -2.23", "Ir -1.34 -2.37 -2.23", "Ir -1.32 0.76 -4.38", "Ir 0.02 -1.57 -4.38", "Ir 1.37 0.76 -4.38"]}, "run_times": ["the ground state of a slab in VASP, in PBEsol and then RPBE and then r²SCAN (68 atoms): 1,537 s on 16 vCPUs (Intel Xeon).", "a core hole of a slab in VASP, in PBEsol and then RPBE and then r²SCAN, 2 runs (68 atoms): 2,807 to 2,918 s each on 16 vCPUs (AMD EPYC)."]}